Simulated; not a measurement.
{"formula": "Np(IO3)4", "space_group": "P4_2/n", "property": "refractive index and optical absorption", "method": {"name": "r²SCAN+rVV10 by independent particles, moved to HSE06's gap, without excitons, local fields, phonons or spin–orbit coupling", "program": "dft", "known_error": "We have no test on magnets, and in our tests on 54 other crystals with direct gaps over 1.2 eV, it missed the refractive index measured below the gap by 3% on average."}, "notes": ["Spin–orbit coupling, which is left out, splits a partly filled f shell, and may change the gap and this spectrum markedly.", "The onsets share the error of HSE06's gap. We have no test on such magnets, and in our tests on four magnetic dioxides of actinides HSE06 missed the measured gap by 0.3 eV on average.", "Coordinates of k are in the reciprocal axes of the conventional cell.", "The remaining notes are on the crystal's structure and ground state.", "A partly filled 5f shell has several states in r²SCAN, and a calculation can end in one that is up to 0.1 eV per atom above the lowest, with another gap and another ranking of the magnetic orders.", "The ground state's moments on neptunium are the spins alone, without the orbital moments that spin–orbit coupling brings. The real moments on neptunium, and their order, may be quite different, or they may vanish.", "r²SCAN puts the filled 5f levels of neptunium too high and the empty ones too low, so the real gap may be much wider than r²SCAN's, as it was by 1.5 to 2 eV in our tests of three dioxides.", "With spin–orbit coupling a gap in r²SCAN+rVV10 is usually too narrow, so it needn't be nearer the real one than the gap without.", "r²SCAN+rVV10 can choose the wrong magnetic order, or give one to a crystal that really has none."], "caution": "The crystal's structure or ground state is in some doubt; see the notes after the results.", "structure": {"origin_choice": 2, "cell": {"a": 9.771, "c": 5.297}, "sites": [["Np", "2a", 0.25, 0.25, 0.25], ["I", "8g", 0.0289, 0.7488, 0.22], ["O", "8g", 0.0565, 0.3352, 0.0436], ["O", "8g", 0.0922, 0.326, 0.5514], ["O", "8g", 0.1259, 0.8356, 0.7545]], "relaxed_in": "r²SCAN+rVV10", "starting_structure": "a measured one from the Crystallography Open Database"}, "values": {"refractive_index_at_long_wavelengths": 2.01, "electronic_permittivity": 4.04, "refractive_index_at_589_nm": 2.05, "refractive_index_at_589_nm_by_polarisation": {"across c": 2.02, "along c": 2.11}, "birefringence_at_long_wavelengths": 0.078, "birefringence_at_589_nm": 0.086, "abbe_number": 34, "onset_of_direct_absorption_at_1_per_μm_eV": 3.83, "onset_above_band_gap_eV": 0.12, "onset_of_direct_absorption_at_10_per_μm_eV": 5.17, "direct_absorption_at_589_nm_per_μm": 0, "efficiency_of_an_ideal_solar_cell_0.5_μm_thick_by_direct_absorption_percent": 0.2}, "ground_state": {"method": "r²SCAN+rVV10", "program": "dft", "energy_above_hull_meV_per_atom": 6, "magnetic_order": "ferromagnetic", "kind_of_order_is_decided_in_this_method": false}, "notes_on_the_results": {"notes": ["Every transition is moved up by 2.12 eV, which makes the least direct gap 3.73 eV, as in HSE06. That is also its band gap, to within 0.02 eV.", "The transition across r²SCAN+rVV10's least direct gap, at a point near k = (0.43, 0.16, 0.5), is forbidden or nearly so: its Kane energy 2|p|²/m is under 0.01 eV. The first transition at that point whose mean Kane energy is 1 eV or more lies 2.60 eV higher.", "The polarisations' onsets lie close together: their spread, from where one reaches 1 per μm to where all do, is 0.04 eV.", "Up to 11 eV, the mean ε₂, smoothed by 0.1 eV, has peaks of 1.3 at 5.3 eV, 5.5 at 6.9 eV and 5.7 at 8.3 eV.", "The shift exceeds the gap that it corrects, so the strength of the absorption near the edge is uncertain. Where that absorption is strong, the index is uncertain too, even at long wavelengths. In a magnet one shift for all transitions is crude, and those within an ion's own shell, which colour many such crystals, are missing. Local fields would lower the index and the absorption most for light polarised perpendicular to its chains. With Np, spin–orbit coupling could lower the edge by anything from almost nothing to about 1.2 eV, and no value from this spectrum is corrected for that. If p, d or f levels of Np and I form a band edge, spin–orbit coupling mixes them, which can brighten a weak or forbidden transition, though not one that parity forbids. r²SCAN+rVV10 misplaces the f levels of Np, so the transitions from or to them are unreliable.", "The remaining notes are on the crystal's structure and ground state.", "The magnetic order is undecided, since the lowest states are too close to rank with confidence.", "The ground state's band edges weren't searched for again with spin–orbit coupling, so its gap with that may be too wide."]}, "run_times": {"this_property": ["HSE06 single point with band energies (34 atoms, 16 k-points, bands at 2 k-points, spin-polarised): 8.3 min on 16 vCPUs (AMD EPYC).", "HSE06 single point with band energies (34 atoms, 16 k-points, bands at 2 k-points, spin-polarised): 5.2 min on 32 vCPUs (AMD EPYC).", "PBEsol+U single point, 2 runs (34 atoms, 8 k-points, spin-polarised): 22 to 32 s each on 4 vCPUs (AMD EPYC).", "PBEsol+U search for the lowest filling of the orbitals (34 atoms, 8 k-points, spin-polarised, light settings): 3.5 min on 4 vCPUs (AMD EPYC).", "r²SCAN+rVV10 single point with independent-particle optics, 2 runs (34 atoms, 72 k-points, spin-polarised): 47 s (1 k-point for the optics, 73 empty bands) and 17 min (130 empty bands, k·p interpolation between the k-points) on 16 vCPUs (AMD EPYC).", "Together these used 10 vCPU-hours."]}}